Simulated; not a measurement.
{"formula": "SrMg4AgZn2", "space_group": "R-3m", "property": "orbital make-up of the electronic states", "method": {"name": "r²SCAN, with Löwdin's projections of the states", "program": "our DFT code", "known_error": "In our tests on 61 crystals, our DFT code and VASP agreed within 0.05 eV on a centre and 1 point on a share nine times in ten, but another choice of orbitals often changes a share by 10 to 60% of itself, and typically moves a centre by 0.1 eV, or by 0.3 for an early metal's d and 0.7 for a metal's p."}, "notes": ["Our DFT code projects the states on free atoms' orbitals, made orthogonal by Löwdin's method, and our own script averages over energy, so counts and shares are approximate.", "A shell's centre is the mean energy of the middle 80% of its filled states, over all its element's atoms, and its marks are the means around their 10% and 90% points. Its count includes its share of the bonds, so a formally empty shell has one too.", "In our tests against measurement (in arXiv:1505.05245 and arXiv:2007.11150), r²SCAN put the d states of Zn and Cd 1.6 to 3.2 eV too high.", "Energies are from the Fermi level, and states are counted down to −12 eV, or −17 for Zn 3d. A shell may have gaps between its marks, so its centre is a mean and needn't be a level. Weight in a distant band can pull a mark far out, and the centre too.", "Densities of states are of both spins, and are converged to about 5%, except beside narrow peaks and in dips. Those at the Fermi level are averaged over about 0.1 eV, so beside a steep edge they take in its tail.", "The empty d shell of Sr is projected on for the shares, and not for the counts.", "The d shell of Sr is wide enough to take in part of the neighbours' states, so its weight at the Fermi level can be too high."], "caution": "Some of these results are doubtful; see the notes after them.", "structure": {"cell": {"a": 4.661, "c": 29.308}, "sites": [["Sr", "3a", 0, 0, 0], ["Mg", "6c", 0, 0, 0.1349], ["Mg", "6c", 0, 0, 0.4095], ["Ag", "3b", 0, 0, 0.5], ["Zn", "6c", 0, 0, 0.2439]], "relaxed_in": "r²SCAN", "starting_structure": "a calculated one from the Alexandria database"}, "values": {"filled_shells": {"Ag 4d": {"electrons_per_atom": 9.9, "centre_eV": -5.57, "lower_mark_eV": -5.9, "upper_mark_eV": -5.0}, "Zn 3d": {"electrons_per_atom": 10.0, "centre_eV": -7.36, "lower_mark_eV": -7.4, "upper_mark_eV": -7.3}}, "states_at_the_fermi_level_per_eV_per_atom": 0.42, "mean_states_per_eV_per_atom_in_ranges_from_the_fermi_level": {"−1.5 to 0 eV": 0.42, "−0.3 to 0 eV": 0.43, "0 to 0.3 eV": 0.37, "0 to 1.5 eV": 0.39}, "shares_at_the_fermi_level_percent": {"Sr 4d": 33, "Ag 4d": 1, "the rest": 66}, "states_at_the_fermi_level_per_eV_per_atom_of_its_element": {"Sr 4d": 1.1, "Ag 4d": 0.022, "Zn 3d": 0.005}}, "ground_state": {"method": "r²SCAN", "program": "our DFT code", "energy_above_hull_meV_per_atom": 101, "magnetic_order": "none"}, "notes_on_the_results": {"notes": ["Within 1.5 eV of the Fermi level the density of states, per eV and atom and averaged over about 0.1 eV, is highest (0.55) at +0.75 eV. Within 1.5 eV of the Fermi level it is lowest (0.30) at the lower end of that range.", "The rest of the states lies in shells that aren't named, such as most elements' outer s, or in no orbital, as between the atoms. At the Fermi level it is so large that the named shells are a poor description. Most metals' empty p shells aren't projected on, so their neighbours' counts and shares take in part of that weight."]}, "run_times": {"this_property": ["Our DFT code, r²SCAN single point with density of states, 2 runs (8 atoms, 9×9×9 k-mesh, 17×17×17 k-mesh for the density of states): 44 to 65 s each on 16 vCPUs (Intel Xeon).", "Of these, the runs added for the analysis of the shells (methods run: r²SCAN) used 12 vCPU-minutes.", "Of these, the runs added for the analysis of the Fermi level (methods run: r²SCAN) used 17 vCPU-minutes.", "A calculation may also rest on runs that weren't added for it."]}}